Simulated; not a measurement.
{"material": "amorphous SiO₂/largely crystalline HfO₂ with an oxide layer of 75% Be and 25% Li", "family": "dipole layers between amorphous silica and largely crystalline hafnia", "design": {"dopant": "Li", "codopant": "Be", "share": 75}, "added_cations_1e14_per_cm2": {"Be": 5.44, "Li": 1.81}, "method": "Learned potentials made this structure. NEP89 quenched the two films, and PET-MAD relaxed them, and then, with every mass set to 25 u, melted the middle of the stack at 5000 K, held it at 3200 K for 4.5 ps, cooled it to 1400 K in 9 ps and then to 100 K, and relaxed it. r²SCAN at 500 eV (PAW, Γ point, dipole correction) then relaxed it for up to 12 steps, towards 0.12 eV/Å. Atoms tagged 0 stayed where the potentials put them, and those tagged 2 moved as one body. The undoped stacks' and crystalline oxides' values were calculated beforehand in the DFT code, with the same PAW files. A threshold shift is the vacuum step of a blank, which is the same stack with a layer of HfO₂, less this stack's.", "check_against_measurements": "This method missed its check: for six elements, differences between mean shifts were 0.32 V off, where 0.25 was allowed and predicting no change gives 0.44. That supports a large change's direction, and not its size. The other quantities are unchecked. No measured shift was compared for Be. No measured shift was compared for Li.", "limits": "There is no silicon channel, gate metal or fixed charge, and the layer was put at the interface by hand. The potentials have no explicit long-range electrostatics. PET-MAD's energies favour large dipoles more than r²SCAN's do, so it probably exaggerates differences between layers. The slab's free faces can set its gap. The melt's height is fixed by an assumed volume for each oxide, which the added thickness mostly repeats.", "note": "This is one small glass. Its step scatters from glass to glass by 0.6 to 1.2 V, depending on the layer, so only the mean of many is a prediction. A state's shares are as the DFT code divides it among the atoms, and another division would give other shares.", "zero_of_the_shifts": "The blank only adds HfO₂ to HfO₂, which should shift nothing, yet its vacuum step lies 0.26 ± 0.05 V from that of the stack with no layer, for an unknown cause. So the zero of these shifts is unsure by about that much, and those from the blank were mostly more negative than the measured ones. This layer's mean shift is negative from the blank and positive from the stack with no layer, so the calculation doesn't show which way it moves a threshold.", "threshold_shift_of_all_cells_V": {"mean": -0.21, "standard_error": 0.079, "cells": 128, "mean_from_the_stack_with_no_layer": 0.055}, "r2SCAN": {"vacuum_step_hafnia_less_silica_eV": -0.754, "slab_gap_eV": 4.596, "highest_filled_state_shares": {"O": 0.95, "Si": 0.0, "Hf": 0.05, "Be": 0.0, "Li": 0.0}, "lowest_empty_state_shares": {"O": 0.4, "Si": 0.0, "Hf": 0.59, "Be": 0.0, "Li": 0.0}, "threshold_shift_V": -1.068, "largest_force_left_eV_per_angstrom": 0.102, "dopants": {"Be": {"effective_coordination_number": 2.98, "oxygen_bond_angstrom": 1.55, "share_of_its_oxygens_on_Si": 0.27, "share_of_its_oxygens_on_Hf": 0.67}, "Li": {"effective_coordination_number": 3.04, "oxygen_bond_angstrom": 1.95, "share_of_its_oxygens_on_Si": 0.71, "share_of_its_oxygens_on_Hf": 0.43}}, "Si_O_Si_bridges": 44, "oxygens_on_one_Si": 8, "O_O_bonds": 0}, "structure_from_the_learned_potentials": {"cell_angstrom": [10.5, 10.5, 27.0], "elements": "O O Si O O O O O O Si Si Si Si O O Si O Si O O O Si Si O O Si O O Si O O O O Si O Si Si O O Si O O O O O O O O Si O O O Si O O O O Si Si Si Si O Si Si O O O O O Si O O Hf O O Hf O Hf Hf O O O Hf Hf O O Hf O Hf O Hf O O O Hf O Hf O O O O O Hf O O O O O O O O O O O O O O O O Hf O O Hf Hf O O O Hf O O Hf Hf O O O Hf O O Hf Hf O Hf Hf Hf Be O O Be Be O O O Li Be Be Li O O Be", "tags": "110010010100100011101110111010101001111001101001011001010110000100111010212121212121211122222212111112212222111211112111111211222211222212212122111111111111111", "positions_angstrom": [[0.416, 3.137, 12.644], [4.198, 8.662, 9.636], [0.344, 5.976, 5.965], [9.718, 9.804, 5.154], [4.48, 1.888, 9.79], [4.152, 6.838, 7.652], [7.251, 0.693, 5.038], [9.312, 4.188, 10.925], [0.529, 8.757, 7.273], [8.298, 9.19, 10.301], [0.458, 9.596, 8.645], [3.5, 6.407, 6.225], [4.97, 7.945, 10.885], [6.832, 5.11, 6.515], [0.654, 3.058, 7.697], [5.507, 4.121, 6.384], [7.113, 10.03, 9.523], [10.12, 4.557, 12.319], [7.847, 5.581, 8.881], [6.113, 8.684, 7.658], [1.281, 2.64, 10.115], [5.376, 3.213, 9.441], [7.306, 6.314, 10.211], [4.323, 5.068, 5.768], [4.025, 6.897, 11.684], [1.875, 9.876, 11.301], [5.88, 7.017, 9.882], [5.189, 3.599, 7.892], [0.313, 2.085, 8.954], [5.562, 2.706, 5.512], [5.786, 8.928, 11.884], [8.28, 10.356, 7.241], [3.395, 10.483, 11.339], [6.818, 10.139, 7.925], [4.544, 0.043, 5.122], [1.348, 2.224, 11.691], [4.037, 1.471, 11.301], [8.25, 7.581, 10.508], [9.601, 9.376, 9.438], [5.759, 1.071, 5.675], [3.595, 9.379, 7.272], [8.294, 9.747, 11.813], [6.962, 3.018, 9.772], [9.48, 6.137, 6.895], [2.919, 2.415, 12.027], [8.721, 3.647, 7.246], [3.735, 7.748, 5.263], [1.573, 9.304, 9.801], [0.486, 8.895, 5.638], [9.314, 2.003, 9.587], [6.996, 5.419, 11.499], [1.92, 6.02, 6.443], [4.563, 8.34, 8.076], [7.981, 2.151, 11.988], [1.916, 9.595, 5.194], [4.808, 4.389, 10.381], [0.292, 7.362, 5.069], [7.075, 9.351, 12.829], [6.737, 1.758, 12.968], [8.717, 0.44, 5.77], [3.476, 9.358, 5.644], [0.119, 4.393, 5.487], [10.071, 3.192, 6.481], [8.364, 2.885, 10.574], [9.642, 1.796, 5.768], [0.574, 0.648, 8.269], [7.384, 8.101, 13.762], [0.924, 0.65, 11.725], [5.369, 1.666, 12.158], [8.234, 5.179, 7.382], [1.656, 8.736, 12.408], [5.866, 0.78, 7.271], [6.704, 5.812, 20.435], [6.635, 2.89, 14.128], [4.955, 6.925, 20.144], [8.47, 4.207, 17.72], [6.703, 4.439, 21.907], [4.826, 4.023, 17.784], [1.457, 3.148, 21.535], [10.2, 5.6, 18.328], [3.206, 4.439, 21.906], [8.444, 2.59, 16.234], [8.456, 8.398, 21.531], [3.312, 1.266, 16.7], [1.458, 9.654, 19.948], [0.699, 5.765, 12.371], [8.528, 9.346, 17.867], [10.314, 3.058, 17.813], [3.204, 5.812, 20.433], [3.205, 9.689, 21.907], [10.205, 0.565, 20.431], [10.205, 4.442, 21.908], [3.205, 1.998, 21.962], [6.705, 7.248, 21.96], [1.384, 7.242, 13.624], [1.457, 4.403, 19.951], [10.371, 6.878, 16.575], [0.04, 8.392, 17.937], [6.703, 8.37, 18.29], [6.783, 0.381, 18.274], [2.918, 8.268, 17.932], [8.453, 4.403, 19.952], [8.456, 3.148, 21.535], [8.964, 5.246, 16.077], [10.205, 2.0, 21.959], [3.204, 7.248, 21.958], [4.955, 1.677, 20.145], [10.205, 7.251, 21.959], [4.916, 2.473, 16.34], [8.967, 4.862, 13.418], [4.415, 5.096, 16.178], [8.454, 9.653, 19.947], [5.044, 7.489, 16.466], [10.026, 0.38, 18.341], [4.941, 10.46, 16.317], [3.361, 0.283, 18.354], [8.455, 6.928, 20.144], [3.005, 2.974, 17.837], [6.831, 5.646, 18.129], [6.697, 1.449, 16.618], [1.406, 5.422, 16.333], [6.697, 3.102, 17.918], [10.078, 1.376, 16.688], [6.705, 0.562, 20.434], [1.44, 1.259, 15.981], [3.169, 5.548, 18.321], [10.204, 9.691, 21.901], [1.456, 8.398, 21.531], [4.955, 9.65, 19.95], [1.457, 1.68, 20.144], [8.218, 6.436, 14.445], [1.429, 4.26, 17.93], [4.956, 4.401, 19.949], [6.706, 1.998, 21.961], [6.706, 9.689, 21.906], [4.956, 8.396, 21.533], [1.564, 7.847, 15.667], [8.455, 1.679, 20.143], [3.205, 0.563, 20.435], [3.075, 6.747, 16.46], [1.455, 6.928, 20.143], [4.846, 9.16, 17.852], [10.204, 5.814, 20.435], [4.956, 3.147, 21.533], [7.111, 7.081, 17.582], [6.884, 0.272, 13.651], [8.478, 0.071, 16.269], [5.479, 6.132, 15.82], [4.074, 6.081, 13.051], [10.047, 7.207, 14.516], [3.195, 6.562, 14.214], [6.521, 5.466, 14.943], [3.617, 5.741, 10.079], [5.578, 4.861, 11.634], [5.87, 4.286, 14.108], [8.382, 3.611, 14.684], [4.927, 4.803, 13.028], [8.337, 7.582, 16.657], [1.489, 8.734, 18.548]]}, "structure_after_r2SCAN": {"cell_angstrom": [10.5, 10.5, 27.0], "elements": "O O Si O O O O O O Si Si Si Si O O Si O Si O O O Si Si O O Si O O Si O O O O Si O Si Si O O Si O O O O O O O O Si O O O Si O O O O Si Si Si Si O Si Si O O O O O Si O O Hf O O Hf O Hf Hf O O O Hf Hf O O Hf O Hf O Hf O O O Hf O Hf O O O O O Hf O O O O O O O O O O O O O O O O Hf O O Hf Hf O O O Hf O O Hf Hf O O O Hf O O Hf Hf O Hf Hf Hf Be O O Be Be O O O Li Be Be Li O O Be", "tags": "110010010100100011101110111010101001111001101001011001010110000100111010212121212121211122222212111112212222111211112111111211222211222212212122111111111111111", "positions_angstrom": [[0.447, 3.064, 12.608], [4.218, 8.627, 9.64], [0.344, 5.976, 5.965], [9.718, 9.804, 5.154], [4.489, 1.834, 9.767], [4.152, 6.838, 7.652], [7.251, 0.693, 5.038], [9.34, 4.107, 10.852], [0.529, 8.757, 7.273], [8.297, 9.188, 10.292], [0.458, 9.596, 8.645], [3.5, 6.407, 6.225], [4.989, 7.909, 10.894], [6.832, 5.11, 6.515], [0.654, 3.058, 7.697], [5.507, 4.121, 6.384], [7.109, 10.036, 9.524], [10.152, 4.474, 12.244], [7.858, 5.567, 8.878], [6.113, 8.684, 7.658], [1.314, 2.586, 10.107], [5.391, 3.157, 9.423], [7.321, 6.301, 10.203], [4.323, 5.068, 5.768], [4.059, 6.827, 11.653], [1.889, 9.803, 11.302], [5.882, 6.977, 9.87], [5.189, 3.599, 7.892], [0.325, 2.077, 8.949], [5.562, 2.706, 5.512], [5.815, 8.874, 11.9], [8.28, 10.356, 7.241], [3.414, 10.401, 11.324], [6.818, 10.139, 7.925], [4.544, 0.043, 5.122], [1.388, 2.151, 11.675], [4.066, 1.383, 11.275], [8.249, 7.579, 10.487], [9.595, 9.373, 9.423], [5.759, 1.071, 5.675], [3.595, 9.379, 7.272], [8.305, 9.72, 11.813], [6.976, 2.952, 9.734], [9.48, 6.137, 6.895], [2.96, 2.322, 12.023], [8.721, 3.647, 7.246], [3.735, 7.748, 5.263], [1.569, 9.263, 9.792], [0.486, 8.895, 5.638], [9.323, 1.942, 9.547], [7.044, 5.393, 11.482], [1.92, 6.02, 6.443], [4.563, 8.34, 8.076], [8.009, 2.048, 11.933], [1.916, 9.595, 5.194], [4.858, 4.346, 10.353], [0.292, 7.362, 5.069], [7.115, 9.282, 12.841], [6.776, 1.666, 12.926], [8.717, 0.44, 5.77], [3.476, 9.358, 5.644], [0.119, 4.393, 5.487], [10.071, 3.192, 6.481], [8.376, 2.814, 10.536], [9.642, 1.796, 5.768], [0.574, 0.648, 8.269], [7.464, 8.024, 13.739], [0.948, 0.583, 11.721], [5.414, 1.506, 12.114], [8.234, 5.179, 7.382], [1.694, 8.658, 12.406], [5.866, 0.78, 7.271], [6.829, 5.351, 20.269], [6.673, 2.799, 14.054], [5.081, 6.465, 19.978], [8.607, 3.763, 17.533], [6.828, 3.978, 21.741], [4.938, 3.565, 17.601], [1.582, 2.688, 21.369], [10.324, 5.14, 18.173], [3.331, 3.978, 21.74], [8.566, 2.169, 16.02], [8.581, 7.938, 21.365], [3.432, 0.815, 16.505], [1.583, 9.193, 19.782], [0.747, 5.667, 12.246], [8.631, 8.945, 17.706], [10.448, 2.614, 17.605], [3.329, 5.351, 20.267], [3.33, 9.228, 21.741], [10.33, 0.105, 20.265], [10.33, 3.981, 21.742], [3.331, 1.538, 21.796], [6.831, 6.787, 21.794], [1.448, 7.08, 13.545], [1.582, 3.942, 19.785], [10.488, 6.451, 16.468], [0.12, 7.942, 17.844], [6.822, 7.933, 18.157], [6.913, -0.053, 18.088], [3.021, 7.83, 17.83], [8.579, 3.943, 19.786], [8.581, 2.687, 21.369], [9.065, 4.858, 15.93], [10.331, 1.539, 21.793], [3.33, 6.787, 21.792], [5.081, 1.216, 19.979], [10.331, 6.79, 21.793], [5.032, 2.028, 16.17], [8.998, 4.764, 13.322], [4.569, 4.679, 16.0], [8.579, 9.192, 19.781], [5.1, 7.121, 16.35], [10.137, -0.043, 18.158], [5.062, 10.017, 16.144], [3.489, -0.146, 18.176], [8.58, 6.467, 19.978], [3.114, 2.522, 17.641], [6.964, 5.221, 17.977], [6.824, 1.015, 16.412], [1.518, 5.014, 16.188], [6.822, 2.672, 17.718], [10.197, 0.934, 16.484], [6.83, 0.102, 20.269], [1.558, 0.795, 15.794], [3.298, 5.084, 18.148], [10.33, 9.231, 21.735], [1.582, 7.938, 21.365], [5.08, 9.189, 19.784], [1.582, 1.219, 19.978], [8.268, 6.326, 14.398], [1.555, 3.808, 17.764], [5.081, 3.94, 19.783], [6.831, 1.537, 21.795], [6.831, 9.228, 21.74], [5.081, 7.935, 21.368], [1.642, 7.492, 15.625], [8.58, 1.218, 19.978], [3.33, 0.102, 20.269], [3.161, 6.348, 16.334], [1.58, 6.467, 19.977], [4.964, 8.741, 17.702], [10.33, 5.353, 20.269], [5.081, 2.686, 21.367], [7.274, 6.65, 17.493], [6.927, 0.203, 13.689], [8.604, -0.37, 16.085], [5.583, 5.796, 15.77], [4.105, 5.917, 12.953], [10.143, 6.967, 14.434], [3.223, 6.31, 14.12], [6.619, 5.312, 14.818], [3.868, 5.8, 9.855], [5.65, 4.786, 11.597], [5.883, 4.15, 14.064], [8.499, 3.445, 14.597], [4.972, 4.663, 12.953], [8.426, 7.175, 16.495], [1.592, 8.302, 18.404]]}, "run_times": ["melt and quench of 2 cells with the learned potential PET-MAD, 64 runs (159 atoms): 2,230 to 5,603 s each on 4 vCPUs (AMD EPYC, Intel Xeon).", "r²SCAN relaxation, 128 runs (159 atoms): 107 to 1,411 s each on 16 vCPUs (AMD EPYC, Intel Xeon).", "HSE06 single point, 4 runs (159 atoms): 487 to 757 s each on 16 vCPUs (AMD EPYC, Intel Xeon)."]}